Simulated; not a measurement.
{"formula": "Sc3Mn2PtGe3", "space_group": "Amm2", "property": "magnetic ground state among collinear orders", "method": {"name": "r²SCAN", "program": "dft", "known_error": "On metals of V to Ni other than oxides and halides in our tests, it told rightly whether a magnet has a net moment or is an antiferromagnet in 82 of 96, made strong magnets' net moments 14% too large on average, and gave moments to 13 of 22 that have no magnetic order. Its competing phases and elements may have used any of our builds. Put on one zero, their energies agreed within 0.13 meV per atom in nine of ten, but about one magnetic run in fifty ended in another state."}, "notes": ["The moments are spins alone, and a site's is that within a sphere whose radius is about 0.4 of its atom's shortest bond.", "A label such as Sc2 counts that element's sites, in the structure's order.", "The values with spin–orbit coupling rest on a further run, with no atom moved and the spins started along c. All the others leave it out.", "Plain r²SCAN's moments in the antiferromagnetic metals that we tested were about right where the measured ones are large, but 1 to 2 μB too high where those are about 2 μB or less. Plain r²SCAN also gives moments, small or large, to many metals that have no magnetic order."], "caution": "Some of these results are doubtful; see the notes after them.", "structure": {"cell": {"a": 4, "b": 11.628, "c": 6.653}, "sites": [["Sc", "2a", 0, 0, 0], ["Sc", "4d", 0, 0.2074, 0.3542], ["Mn", "4e", 0.5, 0.1203, 0.6854], ["Pt", "2b", 0.5, 0, 0.3167], ["Ge", "2a", 0, 0, 0.5734], ["Ge", "4e", 0.5, 0.169, 0.0635]], "relaxed_in": "r²SCAN", "starting_structure": "a calculated one from the Open Quantum Materials Database"}, "values": {"magnetic_order": "antiferromagnetic", "kind_of_order_is_decided_in_this_method": true, "net_moment_μB_per_formula_unit": 0.0, "site_moments_μB": {"Sc2": [0.05, -0.05], "Mn": [3.6, -3.6], "Ge2": [0.03, -0.03]}, "with_spin_orbit": {"sizes_of_spin_moments_μB": {"Mn": 3.59}}, "without_it_on_the_same_k_points": {"sizes_of_spin_moments_μB": {"Mn": 3.6}}, "list_of_orders": [{"order": "the ground state's order (spins opposed in all of the Mn–Mn pairs at 2.85 Å, none at 3.97 Å and none at 4.49 Å)", "energy_meV_per_magnetic_atom": -23}, {"order": "parallel spins", "energy_meV_per_magnetic_atom": 0}, {"order": "spins opposed in none of the Mn–Mn pairs at 2.85 Å, none at 3.97 Å and half at 4.49 Å", "energy_meV_per_magnetic_atom": 5.1}, {"order": "spins opposed in all of the Mn–Mn pairs at 2.85 Å, none at 3.97 Å and all at 4.49 Å", "energy_meV_per_magnetic_atom": 32}]}, "ground_state": {"method": "r²SCAN", "program": "dft", "energy_above_hull_meV_per_atom": 0}, "notes_on_the_results": {"notes": ["By their coarse meshes of k-points, the list's energies can be several meV off.", "Spins are opposed in all of the Mn–Mn pairs at 2.80 Å and in none at 4.00 Å. The spins form (010) layers 2.8 to 3.0 Å apart, two up and two down.", "This is the lowest state found from nine collinear starts. The list's distances and energies, per Mn, are from rougher runs with fewer k-points, on the structure relaxed from parallel spins. With the two compared states relaxed and with the full k-points, this state lies 33 meV per Mn below parallel spins. The list leaves out further states, from +36 up."]}}